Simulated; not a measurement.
{"formula": "TiTa8Nb2", "space_group": "C2/m", "property": "Bader charges", "method": {"name": "r²SCAN, with Bader's analysis of the density", "program": "our DFT code", "known_error": "In our tests on over 100 crystals, our DFT code's and VASP's mean charges of an element differed by 0.01 e in the median, and by about 0.3 e at most, in perchlorates, where our DFT code's match a calculation with all the electrons."}, "notes": ["Sites are numbered by element in the order of the structure's list, and are given only where an element's atoms differ by 0.05 e or more.", "A Bader charge is not an oxidation state: in a salt it's usually smaller, and in an alloy it also counts how the atoms share the space.", "Our own script averages the atoms' charges, and gives any maximum of the density on a bond between two like atoms of a non-metal or metalloid to those atoms.", "Electrons between the atoms, as in an electride, count as an atom's unless the density has a maximum there.", "The values leave out spin–orbit coupling."], "caution": "The crystal's structure or ground state is in some doubt; see the notes after the results.", "structure": {"cell": {"a": 16.817, "b": 3.306, "c": 7.362, "beta": 105.19}, "sites": [["Ti", "2a", 0, 0, 0], ["Ta", "4i", 0.0907, 0, 0.4526], ["Ta", "4i", 0.1817, 0, 0.9052], ["Ta", "4i", 0.3631, 0, 0.8211], ["Ta", "4i", 0.4555, 0, 0.2745], ["Nb", "4i", 0.2729, 0, 0.3658]], "relaxed_in": "r²SCAN", "starting_structure": "a calculated one from the Alexandria database"}, "values": {"mean_charges_e": {"Ti": 0.99, "Ta": -0.15, "Nb": 0.11}, "charges_of_unlike_sites_e": {"Ta1": -0.1, "Ta2": -0.1, "Ta3": -0.22, "Ta4": -0.19}, "mean_basin_volumes_Å3": {"Ti": 11.5, "Ta": 19.0, "Nb": 17.1}}, "ground_state": {"method": "r²SCAN", "program": "our DFT code", "energy_above_hull_meV_per_atom": 29, "magnetic_order": "antiferromagnetic"}, "notes_on_the_results": {"notes": ["The remaining notes are on the crystal's structure and ground state.", "Only some starts reach its moments, and DFT often gives such a metal moments that the real one lacks, so this one's may not be real."]}, "run_times": {"this_property": ["Our DFT code, r²SCAN single point with Bader charges (22 atoms, 280 k-points, spin-polarised): 3.2 min on 16 vCPUs (AMD EPYC)."]}}